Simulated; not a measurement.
{"formula": "Li2In2GeSe6", "space_group": "Cc", "property": "large polarons", "method": {"name": "r²SCAN+rVV10, by Fröhlich's model and Feynman's solution of it, from the band masses, the Born charges and the vibrations at Γ, with the response to a field in r²SCAN", "program": "dft", "known_error": "In our tests on six simple semiconductors and halides, the electrons' coupling lay within 20% of the value that follows from measurements in five (listed by Devreese, arXiv:cond-mat/0004497) and was half of it in CuCl (whose measured phonon we took from memory), and holes, edges of d or f bands and compounds of Pb, Bi or Po weren't tested."}, "notes": ["Spin–orbit coupling is left out. Where an edge is made of the levels of In or Se, other than s levels, it can change that carrier's mass severalfold, and the other values change with the mass.", "Masses are in electron masses, at the polar phonons' energy from each band edge, and α is the Fröhlich coupling. The model leaves out short-range forces, which can trap a carrier whatever its α.", "Here k is in the reciprocal vectors of the cell that is given.", "The remaining notes are on the crystal's structure and ground state.", "The gap in r²SCAN+rVV10 is typically 20 to 30% too narrow, by our tests."], "values": {"electron_frohlich_coupling": 0.958, "electron_polaron_binding_meV": 25, "electron_polaron_mass_m_e": 0.4, "hole_frohlich_coupling": 1.74, "hole_polaron_binding_meV": 47, "hole_polaron_mass_m_e": 1.5, "mean_longitudinal_polar_phonon_meV": 26}, "structure": {"cell": {"a": 12.762, "b": 7.449, "c": 12.694, "beta": 110.04}, "sites": [["Li", "4a", 0, 0.1005, 0], ["Li", "4a", 0.211, 0.2947, 0.6676], ["In", "4a", 0.0234, 0.4068, 0.3142], ["In", "4a", 0.3458, 0.0702, 0.0102], ["Ge", "4a", 0.275, 0.2336, 0.2517], ["Se", "4a", 0.0182, 0.2549, 0.4971], ["Se", "4a", 0.1965, 0.2623, 0.0577], ["Se", "4a", 0.2031, 0.9775, 0.3061], ["Se", "4a", 0.2299, 0.4859, 0.3371], ["Se", "4a", 0.3972, 0.2301, 0.6235], ["Se", "4a", 0.4684, 0.2491, 0.3031]], "relaxed_in": "r²SCAN+rVV10", "starting_structure": "a measured one from the Crystallography Open Database"}, "ground_state": {"method": "r²SCAN+rVV10", "program": "dft", "energy_above_hull_meV_per_atom": 5, "magnetic_order": "none"}, "notes_on_the_results": {"notes": ["ε∞ is 5.89 and ε₀ is 9.91, and 1/ε∞ − 1/ε₀, as a mean over directions, is 0.0689. The longitudinal polar modes that screen most lie between 8 and 41 meV. One mean stands for them only roughly.", "Electrons, at Γ: the conductivity mass is 0.33, and α uses ⟨√m⟩² = 0.33. Summed over the polar modes, α is 0.96, and with a mean phonon of 26 meV the length √(ħ/2mω) is 21.0 Å. The polaron is bound by 25.0 meV, and its mass is 0.40.", "Holes, at Γ: the conductivity mass is 0.92, and α uses ⟨√m⟩² = 1.1, over 2 bands. Summed over the polar modes, α is 1.74, and with a mean phonon of 26 meV the length √(ħ/2mω) is 11.3 Å. The polaron is bound by 46.8 meV, and its mass is 1.5. With the band's anisotropy, the coupling is taken to add to the polaron's mass as α = 2.47 would in a round band. The bands' mixing, which is left out, would make the polaron heavier. By direction and band, the masses run from about 0.34 to 2.7 or more, so one mass stands for them only roughly. Another valley at the zone-boundary point k = (1, 0, 0), 0.10 eV further from the gap, is left out."]}, "run_times": {"this_property": ["r²SCAN+rVV10 finite-difference Γ-point phonons with their ground state (22 atoms, 30 k-points): 14 min on 16 vCPUs (Intel Xeon).", "r²SCAN DFPT permittivity and Born charges with their ground state (22 atoms, 30 k-points, 75-point k-mesh for the density and further k-points of its own for the field's response): 4.3 min on 16 vCPUs (Intel Xeon).", "r²SCAN+rVV10 single point with band energies (22 atoms, 18 k-points, bands at 105 k-points): 79 s on 16 vCPUs (Intel Xeon).", "r²SCAN+rVV10 single point with band energies, 3 runs (22 atoms, 18 k-points): from 15 s to 24 s (both of those: bands at 5 k-points) on 16 vCPUs, summing to 60 s.", "Together these used 5.6 vCPU-hours."]}}